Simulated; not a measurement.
{"formula": "CuAl2O4", "space_group": "Cm", "property": "band gap", "method": {"name": "HSE06, without phonons or spin–orbit coupling", "program": "dft", "known_error": "In our tests on nine magnetic oxides of copper, HSE06's gap was always wider than the measured one, by 1.4 eV on average."}, "notes": ["The least direct gap is taken within one spin.", "Coordinates of k are in the reciprocal axes of the conventional cell.", "The remaining notes are on the crystal's structure and ground state.", "Without a U, r²SCAN can turn an insulating oxide or halide with moments into a metal.", "r²SCAN can give a metal moments that are too large, or that the real one lacks, and can choose the wrong order."], "caution": "The crystal's structure or ground state is in some doubt; see the notes after the results.", "values": {"band_gap_eV": 0.77, "gap_type": "indirect", "valence_top_at": "Γ", "conduction_bottom_at": "zone-boundary point k = (1, 0, 0)", "least_direct_gap_eV": 0.81, "least_direct_gap_at": "zone-boundary point k = (1, 0, −0.5)", "sizes_of_the_largest_moments_within_atomic_spheres_μB": {"Cu": 0.8, "O": 0.11}}, "structure": {"cell": {"a": 9.804, "b": 5.725, "c": 14.032, "beta": 91.02}, "sites": [["Cu", "2a", 0, 0, 0], ["Cu", "2a", 0.0028, 0, 0.2468], ["Cu", "2a", 0.0116, 0, 0.6228], ["Cu", "2a", 0.3395, 0, 0.2873], ["Cu", "2a", 0.3493, 0, 0.9203], ["Cu", "2a", 0.678, 0, 0.5845], ["Al", "2a", 0.1729, 0, 0.4582], ["Al", "2a", 0.3472, 0, 0.6677], ["Al", "2a", 0.5019, 0, 0.1228], ["Al", "2a", 0.6736, 0, 0.3374], ["Al", "2a", 0.6752, 0, 0.9593], ["Al", "2a", 0.8468, 0, 0.7947], ["Al", "4b", 0.0996, 0.2519, 0.7926], ["Al", "4b", 0.2521, 0.2476, 0.125], ["Al", "4b", 0.427, 0.2542, 0.4582], ["O", "2a", 0.0068, 0, 0.388], ["O", "2a", 0.0183, 0, 0.8557], ["O", "2a", 0.1785, 0, 0.7161], ["O", "2a", 0.1836, 0, 0.1976], ["O", "2a", 0.3302, 0, 0.0544], ["O", "2a", 0.3443, 0, 0.5349], ["O", "2a", 0.5019, 0, 0.3847], ["O", "2a", 0.5317, 0, 0.8676], ["O", "2a", 0.6715, 0, 0.2076], ["O", "2a", 0.6815, 0, 0.7245], ["O", "2a", 0.8186, 0, 0.0525], ["O", "2a", 0.8574, 0, 0.5316], ["O", "4b", 0.0869, 0.2268, 0.5327], ["O", "4b", 0.0957, 0.285, 0.0471], ["O", "4b", 0.2562, 0.283, 0.8745], ["O", "4b", 0.2602, 0.2408, 0.3841], ["O", "4b", 0.4145, 0.2259, 0.1971], ["O", "4b", 0.4317, 0.2555, 0.7152]], "relaxed_in": "r²SCAN", "starting_structure": "a calculated one from the Alexandria database"}, "ground_state": {"method": "r²SCAN", "program": "dft", "energy_above_hull_meV_per_atom": 68, "band_gap_eV": 0.0, "magnetic_order": "ferromagnetic", "kind_of_order_is_decided_in_this_method": false}, "notes_on_the_results": {"notes": ["Both edges belong to the minority spin.", "The structure was relaxed as a metal's, since r²SCAN leaves it no gap.", "The remaining notes are on the crystal's structure and ground state.", "The crystal's relaxation began in space group P3m1 with 42 atoms in the primitive cell, and didn't keep that symmetry.", "The magnetic order is undecided, since the lowest states are too close to rank with confidence.", "The ground state's Fermi level lies about 0.9 eV below a gap of about 2.4 eV, with 6 holes between them for every 42 atoms."]}, "run_times": {"this_property": ["HSE06 single point with band energies, 3 runs (42 atoms, 42 k-points, spin-polarised): from 3.3 min to 3.9 min (both of those: bands at 10 k-points) on 32 vCPUs (AMD EPYC), summing to 11 min.", "PBEsol+U single point, 2 runs (42 atoms, 9 k-points, spin-polarised): 24 to 28 s each on 4 vCPUs (AMD EPYC).", "PBEsol+U search for the lowest filling of the orbitals (42 atoms, 9 k-points, spin-polarised, light settings): 6.6 min on 4 vCPUs (AMD EPYC).", "Together these used 6.1 vCPU-hours."]}}